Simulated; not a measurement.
{"series": "Exchange of hydroxide, oxide or water for C₂H₅NO₂, to give M(V) with 1 × glycinate, at a net charge of −1", "what_changes": "the element M", "about": "These values are gathered from the members' own records, and the series may have further members that aren't given here. A pair of members is compared in the methods that have both. The methods disagree on it if two put it in opposite orders, each by more than any stated margin, and it's otherwise too close to tell if one is within that margin. Signs are counted likewise. A percentage is null where the mean size is within the margin. Agreement between methods doesn't show that they're right.", "quantities": [{"quantity": "log₁₀ K of exchange, with 12 outer waters", "methods_and_checks": ["Single points in def2-TZVPD and SMD water, with any CCSD(T) in a local approximation (DLPNO) and near its basis limit, on B3LYP-D4's structures and vibrations of the lowest forms that a learned potential proposed, at 25 °C. Any CCSD(T) has ωB97M-V's outer waters. All methods share their arrangements, which scatter by about 6 kJ/mol a solute, so small differences between members may be chance. We found too few measured constants of this sort to check it. As a rough guide, this is the check of our binding constants. Against 553 binding constants that were measured, or follow from measured constants, ωB97M-V's values with 12 outer waters were 2.5 powers of ten off on average (50% of their mean size), with a mean error of +1.8.", {"for": ["V", "Nb", "Ta"], "about": "The local approximation can err more for a metal's oxo ions than for other species. On seven such reactions it was within 0.04 eV of canonical CCSD(T) for four, and off by 1.0, 2.2 and 2.3 powers of ten for the rest, the last being for HMnO₄'s pKa with no outer waters, which it puts at −2.0 against the canonical −4.3 (about 50% off)."}], "members": [{"member": "V", "note": "[VO₂(OH)₂]⁻ + C₂H₅NO₂ ⇌ [VO₂(C₂H₄NO₂)(OH)]⁻ + H₂O. Its record lists a doubt.", "ωB97M-V": -1.8, "PBE0-D3(BJ)": -3.2, "r²SCAN-D4": -3.7}, {"member": "As", "note": "[AsO₂(OH)₂]⁻ + C₂H₅NO₂ + H₂O ⇌ [As(C₂H₄NO₂)(OH)₅]⁻.", "ωB97M-V": -9.1, "PBE0-D3(BJ)": -12.5, "r²SCAN-D4": -10.7, "CCSD(T)": -15.1}, {"member": "Nb", "note": "[NbO(OH)₄(H₂O)]⁻ + C₂H₅NO₂ ⇌ [NbO(C₂H₄NO₂)(OH)₃]⁻ + 2 H₂O.", "ωB97M-V": 2.6, "PBE0-D3(BJ)": 3.4, "r²SCAN-D4": 1.1, "CCSD(T)": 3.1}, {"member": "Sb", "note": "[Sb(OH)₆]⁻ + C₂H₅NO₂ ⇌ [Sb(C₂H₄NO₂)(OH)₅]⁻ + H₂O.", "ωB97M-V": -2.9, "PBE0-D3(BJ)": -2.7, "r²SCAN-D4": -4.0, "CCSD(T)": -2.7}, {"member": "Ta", "note": "[TaO(OH)₄(H₂O)]⁻ + C₂H₅NO₂ ⇌ [TaO(C₂H₄NO₂)(OH)₃]⁻ + 2 H₂O.", "ωB97M-V": 3.8, "PBE0-D3(BJ)": 4.6, "r²SCAN-D4": 3.2, "CCSD(T)": 4.2}]}, {"quantity": "log₁₀ K of exchange, with no outer waters", "methods_and_checks": ["Single points in def2-TZVPD and SMD water, with any CCSD(T) in a local approximation (DLPNO) and near its basis limit, on B3LYP-D4's structures and vibrations of the lowest forms that a learned potential proposed, at 25 °C. Each species' form was chosen by ωB97M-V, allowing for outer waters, and so needn't be its lowest without them, or in another method. We found too few measured constants of this sort to check it. As a rough guide, this is the check of our binding constants. Against 553 binding constants that were measured, or follow from measured constants, ωB97M-V's values with no outer waters were 9.3 powers of ten off on average (185% of their mean size), with a mean error of +9.3.", {"for": ["V", "Nb", "Ta"], "about": "The local approximation can err more for a metal's oxo ions than for other species. On seven such reactions it was within 0.04 eV of canonical CCSD(T) for four, and off by 1.0, 2.2 and 2.3 powers of ten for the rest, the last being for HMnO₄'s pKa with no outer waters, which it puts at −2.0 against the canonical −4.3 (about 50% off)."}], "members": [{"member": "V", "note": "[VO₂(OH)₂]⁻ + C₂H₅NO₂ ⇌ [VO₂(C₂H₄NO₂)(OH)]⁻ + H₂O. Its record lists a doubt.", "ωB97M-V": 0.7, "PBE0-D3(BJ)": 0.2, "r²SCAN-D4": 0.1, "LC-ωPBE-D3(BJ)": 0.7}, {"member": "As", "note": "[AsO₂(OH)₂]⁻ + C₂H₅NO₂ + H₂O ⇌ [As(C₂H₄NO₂)(OH)₅]⁻.", "ωB97M-V": -8.5, "PBE0-D3(BJ)": -8.9, "r²SCAN-D4": -7.1, "LC-ωPBE-D3(BJ)": -9.3, "CCSD(T)": -14.5}, {"member": "Nb", "note": "[NbO(OH)₄(H₂O)]⁻ + C₂H₅NO₂ ⇌ [NbO(C₂H₄NO₂)(OH)₃]⁻ + 2 H₂O.", "ωB97M-V": 6.4, "PBE0-D3(BJ)": 6.2, "r²SCAN-D4": 4.7, "LC-ωPBE-D3(BJ)": 7.0, "CCSD(T)": 7.0}, {"member": "Sb", "note": "[Sb(OH)₆]⁻ + C₂H₅NO₂ ⇌ [Sb(C₂H₄NO₂)(OH)₅]⁻ + H₂O.", "ωB97M-V": -1.6, "PBE0-D3(BJ)": -1.1, "r²SCAN-D4": -1.9, "LC-ωPBE-D3(BJ)": -1.4, "CCSD(T)": -1.5}, {"member": "Ta", "note": "[TaO(OH)₄(H₂O)]⁻ + C₂H₅NO₂ ⇌ [TaO(C₂H₄NO₂)(OH)₃]⁻ + 2 H₂O.", "ωB97M-V": 6.8, "PBE0-D3(BJ)": 6.8, "r²SCAN-D4": 5.3, "LC-ωPBE-D3(BJ)": 7.4, "CCSD(T)": 7.3}]}, {"quantity": "the product's shortest bond from the centre to that ligand, in Å", "methods_and_checks": ["B3LYP-D4 in C-PCM water, with no outer waters. Each species' form was chosen by ωB97M-V, allowing for outer waters, and so needn't be its lowest without them, or in another method."], "members": [{"member": "V", "note": "In [VO₂(C₂H₄NO₂)(OH)]⁻.", "B3LYP-D4": 2.042}, {"member": "As", "note": "In [As(C₂H₄NO₂)(OH)₅]⁻.", "B3LYP-D4": 2.122}, {"member": "Nb", "note": "In [NbO(C₂H₄NO₂)(OH)₃]⁻.", "B3LYP-D4": 2.258}, {"member": "Sb", "note": "In [Sb(C₂H₄NO₂)(OH)₅]⁻.", "B3LYP-D4": 2.243}, {"member": "Ta", "note": "In [TaO(C₂H₄NO₂)(OH)₃]⁻.", "B3LYP-D4": 2.247}]}]}